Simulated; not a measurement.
{"formula": "Hf3Ti3GaSb2", "space_group": "P-62m", "property": "plasma frequency and Fermi velocity", "method": {"name": "r²SCAN", "program": "The DFT code and BoltzTraP2 26.3.1", "known_error": "In our tests on 28 metals, its plasma frequencies missed the measured ones by 13% in the median and were mostly too high, most of all in the magnets Fe and FeSn, at 1.7 and 2.6 times the measured."}, "notes": ["BoltzTraP2 interpolated the bands from 108 irreducible k-points. The sums over the Fermi surface are at 300 K, without spin–orbit coupling. The plasma frequency is Drude's, unscreened. All electrons are taken to have one mean free path λ, which isn't calculated. Correlations that make electrons heavier are left out."], "values": {"plasma_frequency_eV": 1.71, "rms_fermi_velocity_1e5_m_per_s": 2.82, "resistivity_times_mean_free_path_1e-16_ohm_m2": 51.3, "lowest_plasma_frequency_eV": 1.25, "highest_plasma_frequency_eV": 2.37, "resistivity_times_mean_free_path_along_best_axis_1e-16_ohm_m2": 27.8, "resistivity_times_mean_free_path_along_worst_axis_1e-16_ohm_m2": 88.8}, "structure": {"cell": {"a": 7.208, "c": 3.89}, "sites": [["Hf", "3f", 0.3964, 0, 0], ["Ti", "3g", 0.7658, 0, 0.5], ["Ga", "1a", 0, 0, 0], ["Sb", "2d", "1/3", "2/3", 0.5]], "relaxed_in": "r²SCAN", "starting_structure": "a calculated one from the Open Quantum Materials Database"}, "ground_state": {"method": "r²SCAN", "program": "dft", "energy_above_hull_meV_per_atom": 0, "magnetic_order": "none"}, "notes_on_the_results": {"notes": ["The plasma frequency is 1.25 eV in the ab plane and 2.37 along c, with a root mean square of 1.71. On their own k-mesh, these sums have 0.27 states per eV and atom at the Fermi level.", "The resistivity times λ is 88.8 × 10⁻¹⁶ Ω m² in the ab plane and 27.8 along c, with a harmonic mean of 51.3."]}, "run_times": {"this_property": ["r²SCAN single point with band energies, 2 runs (9 atoms, 360 k-points): 30 s (bands at 56 k-points) and 38 s (bands at 108 k-points) on 4 vCPUs (AMD EPYC).", "r²SCAN single point with band energies (9 atoms, 360 k-points, bands at 320 k-points): 23 s on 16 vCPUs (AMD EPYC).", "BoltzTraP2, band interpolation and Boltzmann transport, 2 runs (9 atoms, 6 bands): 3 s (56 irreducible k-points) and 4 s (108 irreducible k-points) on 4 vCPUs (AMD EPYC).", "Together these used 11 vCPU-minutes."]}}